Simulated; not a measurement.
{"formula": "RbPbCu2F8", "space_group": "I-4", "property": "relaxed structure and formation energy", "method": {"name": "r²SCAN", "program": "dft", "known_error": "On oxides and halides in our tests, it missed measured formation enthalpies by 0.07 eV per atom and volumes by 1% on average. Its competing phases and elements may have used any of our builds. Put on one zero, their energies agreed within 0.13 meV per atom in nine of ten, but about one magnetic run in fifty ended in another state."}, "notes": ["A learned potential took the relaxation's first steps, and DFT finished it. No distortion of lower symmetry was looked for, except any that an order of spins or orbitals brings, so the crystal may be unstable against one.", "The values with spin–orbit coupling rest on a further run, with no atom moved and the spins started along c. All the others leave it out. In our tests on four compounds of Pb, formation energies lay 0.12 eV per atom below measured enthalpies on average without the coupling, and 0.03 below with it.", "The hull is built from a list of measured and predicted phases of these elements, in the same method. Most of those were relaxed by a learned potential and then loosely by DFT, which in a few left the potential's cell as it was.", "In our tests the cohesive energies of 22 transition metals missed by 0.4 eV per atom on average, and a compound carries its elements' errors in proportion.", "Without spin–orbit coupling, which lowers free atoms of Tl, Pb, Bi and Po, the cohesive energy is too high.", "The states at the Fermi level are averaged over about 0.1 eV.", "A label such as Cu1 counts that element's sites, in the structure's order.", "The formation energy is relative to bcc Rb, fcc Pb, fcc Cu and F₂ molecules.", "Our list of phases has no other structure of this formula, so none was compared.", "Without a U, r²SCAN can turn an insulating oxide or halide with moments into a metal.", "r²SCAN can give a metal moments that are too large, or that the real one lacks, and can choose the wrong order."], "caution": "Some of these results are doubtful; see the notes after them.", "structure": {"cell": {"a": 5.925, "c": 9.822}, "sites": [["Rb", "2a", 0, 0, 0], ["Pb", "2c", 0, 0.5, 0.25], ["Cu", "2b", 0, 0, 0.5], ["Cu", "2d", 0, 0.5, 0.75], ["F", "8g", 0.0087, 0.2991, 0.4864], ["F", "8g", 0.1563, 0.226, 0.7586]], "relaxed_in": "r²SCAN", "before_relaxation": {"source": "a calculated one from the Alexandria database", "space_group": "I-4", "cell": {"a": 5.997, "c": 10.175}, "sites": [["Rb", "2a", 0, 0, 0], ["Pb", "2c", 0, 0.5, 0.25], ["Cu", "2b", 0, 0, 0.5], ["Cu", "2d", 0, 0.5, 0.75], ["F", "8g", 0.0123, 0.3007, 0.4824], ["F", "8g", 0.1573, 0.2274, 0.7596]]}}, "values": {"formation_energy_eV_per_atom": -2.137, "energy_above_hull_meV_per_atom": 94, "cohesive_energy_eV_per_atom": 3.67, "band_gap_eV": 0.0, "states_at_fermi_level_per_eV_per_atom": 0.14, "unenhanced_sommerfeld_coefficient_mJ_per_K2_per_mol_of_atoms": 0.32, "density_g_per_cm3": 5.51, "volume_Å3_per_atom": 14.37, "magnetic_order": "ferromagnetic", "kind_of_order_is_decided_in_this_method": false, "net_moment_μB_per_formula_unit": 1.0, "formation_energy_with_spin_orbit_eV_per_atom": -2.105, "band_gap_with_spin_orbit_eV": 0.0, "states_at_fermi_level_with_spin_orbit_per_eV_per_atom": 0.13, "dimensions_of_bonding": 3, "is_polar": false, "nearest_neighbours_Å": {"Cu–F": 1.78, "Pb–F": 2.44, "Rb–F": 2.88}, "neighbours": {"Rb": "12 F (4 at 2.88, 4 at 3.15 and 4 at 3.24 Å) [4 more F at 3.64 Å]", "Pb": "8 F (4 at 2.44 and 4 at 2.61 Å)", "Cu1": "4 F at 1.78 Å [CuF₄ square]", "Cu2": "4 F at 1.87 Å [CuF₄ square]", "F1": "1 Cu at 1.78 Å, 1 Pb at 2.61 Å (Cu–F–Pb 121°) and 2 Rb at 3.15 and 3.24 Å", "F2": "1 Cu at 1.87 Å, 1 Pb at 2.44 Å (Cu–F–Pb 153°) and 1 Rb at 2.88 Å"}, "shortest_distances_of_other_pairs_Å": {"Rb–Pb": 3.85, "Rb–Cu": 3.85, "Pb–Cu": 3.85, "Cu–Cu": 3.85}, "lowest_mixture_of_other_formulas": [{"formula": "RbCu2F6", "space_group": "Fd-3m", "share_of_atoms": 0.583, "formation_energy_eV_per_atom": -2.114, "structure_is_from": "Alexandria"}, {"formula": "Pb2CuF6", "space_group": "P2_1/c", "share_of_atoms": 0.333, "formation_energy_eV_per_atom": -2.333, "structure_is_from": "our own calculations"}, {"formula": "Rb2PbF6", "space_group": "P-3m1", "share_of_atoms": 0.083, "formation_energy_eV_per_atom": -2.636, "structure_is_by_analogy": true}], "energy_above_that_mixture_meV_per_atom": 94}, "notes_on_the_results": {"notes": ["Through its 8 F, Pb shares corners with 8 Cu. Through its 4 F, each Cu shares corners with 4 Pb. That count leaves out Rb.", "The magnetic order is undecided, since the lowest states are too close to rank with confidence."]}, "run_times": {"relaxation_and_ground_state": ["The learned potential PET-MAD, first guess at the structure, which DFT may not use (12 atoms): 11 s on 4 vCPUs (Intel Xeon).", "r²SCAN single point, 6 runs (12 atoms): from 16 s (4×4×4 k-mesh, spin-polarised) to 31 s (6×6×6 k-mesh, spin-polarised, light settings) on 4 vCPUs (Intel Xeon), summing to 2.5 min.", "r²SCAN single point, 7 runs (spin-polarised): from 29 s (24 atoms, 100 k-points, light settings) to 2.4 min (48 atoms, 54 k-points, light settings) on 16 vCPUs (Intel Xeon), summing to 7.8 min.", "r²SCAN relaxation (12 atoms, 245 k-points, spin-polarised, 6 steps): 32 s on 16 vCPUs (Intel Xeon).", "r²SCAN single point with band energies, 2 runs (12 atoms, 576 k-points, spin-polarised): 28 s (bands at 16 k-points) and 2.6 min (bands at 209 k-points) on 16 vCPUs (Intel Xeon).", "r²SCAN single point with density of states (12 atoms, 5×5×5 k-mesh, 10×10×10 k-mesh for the density of states, spin-polarised): 26 s on 16 vCPUs (Intel Xeon).", "r²SCAN+SOC single point with density of states (12 atoms, 5×5×5 k-mesh, 10×10×10 k-mesh for the density of states): 77 s on 16 vCPUs (Intel Xeon).", "Together these used 3.7 vCPU-hours."]}}